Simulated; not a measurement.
{"step": "Rh(MeCp)* + O* → Rh(cyclo[C(CH2)CHCHCHCH])* + OH*", "abbreviations": {"MeCp": "methylcyclopentadienyl, C6H7"}, "face": "Rh(111)", "about": "Part of a network of reactions for the thermal atomic layer deposition of Rh on itself. The slab was cut from the crystal at rev-vdW-DF2's lattice (a = 3.811 Å), and is 6.6 Å thick, with its lowest 50% of atoms held. In rev-vdW-DF2's tests of this slab with Cl, CO and an adatom, a finer k-mesh than the energies' moved an energy of adsorption by up to 0.01 eV (0.6%), a wider cell (where the site was the same) by 0.04 eV (2.1%), and more held layers by 0.06 eV (3.0%), where the percentages are of those energies' mean size. The clean slab has no moment in rev-vdW-DF2, but r²SCAN+rVV10 has a magnetic state that is 3 meV an atom lower, which isn't used.", "method": "Plane-wave PAW DFT in our DFT code. rev-vdW-DF2 made the structures and vibrations, from starts that learned potentials proposed, and r²SCAN+rVV10, optB88-vdW and RPBE are single points on those structures. optB88-vdW is close kin to rev-vdW-DF2, so their agreement shows little, and RPBE has no dispersion, so it binds large fragments too weakly. A star marks what is adsorbed. Each fragment is alone in its cell on a clean face, where a film that grows is crowded and rough. Energies are electronic, with no zero-point energy unless they say so. The slab is Rh64, with its lowest 32 atoms held, in a cell of 1.01 nm² by 25 Å, with a dipole correction. Its k-mesh is 2×2 shifted for structures and 3×3 shifted for energies, which are extrapolated from a Gaussian smearing of 0.2 eV. Each energy had a search for lower electronic states. rev-vdW-DF2's also tested for a magnet, and the other methods have spin only where it found one. Wavenumbers are with the slab held still, so by the reduced mass the stretch of a bond to one of its atoms is too low, by up to about half where that atom is much the lighter. Reactants and products are each at their lowest found, and apart, from runs that aren't among those timed here. Atoms count as bonded within 1.22 times the sum of their covalent radii plus 0.1 Å, and hollows of different stacking aren't told apart.", "search": "The learned potential PET-MAD began 18 scans and 40 guesses with the bonds half made, and refined the lowest, which it also tried at 24 other places. Another learned potential climbed from 32 copies of the lowest tops. DFT tried 3 of the lowest paths, and a lower one may exist. Moves between sites and conformers are taken to be faster than the step. One calculator jumped between all these structures, which is the likely cause of any warning on its trajectory's energy.", "known_errors": ["Against 15 barriers of small molecules on Ru, Rh, Ir and NiAl, derived from measurements (three are those of functionals that match molecular beams, one of them RPBE), the mean absolute error was 0.41 eV (46% of the mean size) in rev-vdW-DF2, 0.50 (55%) in r²SCAN+rVV10, 0.35 (39%) in optB88-vdW and 0.16 (18%) in RPBE. On average rev-vdW-DF2 put the 7 from the gas 0.56 eV (77%) too low, the 5 splittings on the surface 0.29 eV (31%) too low and the 3 recombinations 0.28 eV (22%) too high. In rev-vdW-DF2, 29 differences between them of over 0.2 eV (0.87 on average) were 58% off, and 86% had the right sign. So rev-vdW-DF2 missed our pass mark (0.2 eV and 25%, with differences under 50% off and 85% right in sign). RPBE met it. Trends between faces are barely tested. No measured case had a halogen, a precursor or a large ligand, or was on Mo or a silicide.", "In all 26 whole reactions that were checked against tabulated enthalpies (of metal halides, carbonyls and RuO₄), all four methods put the way from the gaseous precursor to the film too far uphill, by a mean 1.6 to 1.9 eV a molecule (47% to 57% of the mean size). Their spread doesn't show this error, and how it's shared among the steps is unknown.", "A random 162 steps were searched again on PET-MAD alone, about three times as hard and from another seed. In rev-vdW-DF2 its top was over 0.1 eV lower (about 14% of a typical barrier) in 24, and that much higher in 11. Only 10 of the lower ones were converged saddles that lead to the products, and those were at most 0.5 eV lower.", "As a test of the program alone, VASP made r²SCAN+rVV10 single points on the same structures for 1099 steps of smaller fragments without spin. Its barriers differed from our DFT code's by a mean 0.004 eV (0.6% of their mean size), and by at most 0.03."], "outcome": "The top is a saddle that was converged on DFT's forces, with a negative curvature along its mode. DFT relaxations from its two sides gave the structures before and after it. Those could stop at 0.05 eV/Å, so either may be a shelf and no true minimum.", "top_above_the_reactants_eV": {"rev-vdW-DF2": 1.07, "r²SCAN+rVV10": 1.13, "optB88-vdW": 1.09, "RPBE": 1.18, "range": "0.11 eV, 10% of their mean size (0.06 eV without RPBE)"}, "reaction_energy_eV": {"rev-vdW-DF2": 0.04, "r²SCAN+rVV10": -0.15, "optB88-vdW": 0.18, "RPBE": 0.91, "range": "1.06 eV, 331% of their mean size (0.33 eV without RPBE)", "signs": "differ"}, "rates": {"about": "By transition-state theory, at kT/h over the highest in free energy of the top and the two sides, with no tunnelling, diffusion or count of equivalent paths. Where two fragments meet, a constant is per site, and is to be multiplied by both coverages. The adsorbate's atoms vibrate harmonically on a rigid slab, with imaginary modes and those under 50 cm⁻¹ raised to that, which understates the entropy of what is loosely bound.", "°C": [200, 300, 400], "forward": {"rev-vdW-DF2_zero_point_change_to_the_top_eV": -0.12, "rev-vdW-DF2_prefactor_over_the_top_at_300_°C_per_s": "1.6e+12", "log10_rate_constant_per_s": {"rev-vdW-DF2": [2.1, 3.8, 5.1], "r²SCAN+rVV10": [1.5, 3.4, 4.7], "optB88-vdW": [1.9, 3.7, 5.0], "RPBE": [0.9, 2.9, 4.3], "range": [1.2, 0.9, 0.8], "range_without_RPBE": [0.6, 0.4, 0.4]}}, "backward": {"rev-vdW-DF2_zero_point_change_to_the_top_eV": -0.03, "rev-vdW-DF2_prefactor_over_the_top_at_300_°C_per_s": "3.8e+13", "log10_rate_constant_per_s": {"rev-vdW-DF2": [2.9, 4.8, 6.1], "r²SCAN+rVV10": [0.3, 2.7, 4.3], "optB88-vdW": [4.2, 5.9, 7.0], "RPBE": [11.0, 11.5, 11.8], "range": [10.7, 8.8, 7.5], "range_without_RPBE": [3.9, 3.2, 2.7]}}}, "in_rev-vdW-DF2": {"apart": {"Rh(MeCp)*": "Rh to 3 Rh", "O*": "O to 3 Rh", "Rh(cyclo[C(CH2)CHCHCHCH])*": "Rh to 4 Rh; C to 1 Rh (×5)", "OH*": "O to 3 Rh"}, "along_the_path": {"before": {"eV_against_the_top_on_the_structures_mesh": -1.12, "parting_C2–H5_Å": 1.1, "forming_H5–O15_Å": 2.69, "bonded": "Rh to 3 Rh; O to 3 Rh"}, "top": {"eV_against_the_top_on_the_structures_mesh": 0.0, "parting_C2–H5_Å": 1.62, "forming_H5–O15_Å": 1.07, "bonded": "Rh to 3 Rh; O to 3 Rh"}, "after": {"eV_against_the_top_on_the_structures_mesh": -0.01, "parting_C2–H5_Å": 1.91, "forming_H5–O15_Å": 1.01, "bonded": "Rh to 3 Rh; O to 3 Rh"}}, "at_the_top": {"bonds_to_the_slab_Å": {"Rh1–Rh(s)": [2.47, 2.52, 2.69], "O15–Rh(s)": [2.08, 2.11, 2.15]}, "own_bonds_Å": {"Rh1–C6": 2.36, "C2–C6": 1.4, "Rh1–C7": 2.22, "C6–C7": 1.46, "Rh1–C9": 2.17, "C7–C9": 1.42, "Rh1–C11": 2.18, "C9–C11": 1.44, "Rh1–C13": 2.2, "C6–C13": 1.46, "C11–C13": 1.42}, "bader_charge_e": -0.34, "bader_charges_e": {"Rh1": 0.24, "C2": -0.14, "C6": -0.02, "C7": -0.09, "C9": -0.07, "C11": -0.07, "C13": -0.09, "O15": -0.97}, "work_function_eV": {"clean": 5.43, "with_it": 4.39}, "d_band_centre_of_the_bonded_atoms_when_clean_eV": -1.77, "largest_move_of_a_slab_atom_Å": 0.09, "wavenumbers_cm-1": "206i 40 48 65 100 114 147 273 284 302 337 343 379 424 536 554 598 618 686 784 794 807 854 880 902 940 947 994 1024 1028 1041 1219 1265 1298 1346 1392 1404 1454 1821 3033 3125 3131 3134 3143 3153", "structure_Å": "Rh1 0.00 0.00 1.98; C2 -1.83 2.10 3.96; H3 -1.49 3.11 4.22; H4 -2.86 1.85 4.21; H5 -2.18 2.58 2.45; C6 -0.88 1.08 3.89; C7 0.56 1.22 3.74; H8 1.08 2.18 3.66; C9 1.17 -0.06 3.80; H10 2.24 -0.26 3.79; C11 0.13 -1.05 3.90; H12 0.27 -2.12 3.95; C13 -1.12 -0.36 3.85; H14 -2.10 -0.83 3.87; O15 -2.41 2.87 1.44; Rh(s) -1.16 -1.04 0.01; Rh(s) 1.60 -0.98 0.05; Rh(s) 0.30 1.42 -0.02; Rh(s) -3.83 3.70 0.06; Rh(s) -2.42 1.32 0.06; Rh(s) -1.07 3.71 0.05"}}, "doubts": ["Some of these results are doubtful; see the notes after them."], "notes_on_the_results": {"doubts": ["Rh(cyclo[C(CH2)CHCHCHCH])* has a ring that lies on the slab, and holds its Rh by only one carbon, so it's well on the way to splitting."]}, "run_times": ["a search for a fragment's poses with the learned potential PET-MAD (78 atoms): 486 s on 16 vCPUs (Intel Xeon).", "a search for a step's saddles with the learned potential PET-MAD (79 atoms): 1,010 s on 16 vCPUs (Intel Xeon).", "rev-vdW-DF2 search for a saddle and its ends in our DFT code, with the learned potential PET-MAD choosing the steps (79 atoms): 861 s on 16 vCPUs (AMD EPYC).", "rev-vdW-DF2 relaxation of a slab in our DFT code (64 atoms): 27 s on 16 vCPUs (AMD EPYC).", "rev-vdW-DF2 single point on a slab in our DFT code, with a search for lower electronic states, 3 runs (64 to 79 atoms): 18 to 469 s each on 16 vCPUs (AMD EPYC, Intel Xeon).", "r²SCAN+rVV10 single point on a slab in our DFT code, with a search for lower electronic states, 2 runs (64 to 79 atoms): 101 to 139 s each on 16 vCPUs (AMD EPYC).", "optB88-vdW single point on a slab in our DFT code, with a search for lower electronic states, 2 runs (64 to 79 atoms): 40 to 79 s each on 16 vCPUs (AMD EPYC, Intel Xeon).", "RPBE single point on a slab in our DFT code, with a search for lower electronic states, 2 runs (64 to 79 atoms): 29 to 45 s each on 16 vCPUs (AMD EPYC).", "searches for saddles and their ends with a learned potential, and not DFT (79 atoms): 20 s on one shared H100.", "rev-vdW-DF2 force constants of an adsorbate by finite differences in our DFT code, 3 runs (79 atoms): 619 to 1,090 s each on 16 vCPUs (AMD EPYC, Intel Xeon)."]}